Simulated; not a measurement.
{"series": "Single H atoms in oxygen vacancies in amorphous In–Sb oxide (In:Sb = 5:1)", "what_changes": "the site, named by the metals about the O that was taken out", "about": "These values are gathered from the members' own records, and the series may have further members that aren't given here. A pair of members is compared in the methods that have both. The methods disagree on it if two put it in opposite orders, each by more than any stated margin, and it's otherwise too close to tell if one is within that margin. Signs are counted likewise. A percentage is null where the mean size is within the margin. Agreement between methods doesn't show that they're right.", "quantities": [{"quantity": "the level (+1/−1) from the conduction edge, in eV", "methods_and_checks": ["Plane-wave PAW DFT, in periodic amorphous cells of 52 to 72 metal atoms that a learned potential quenched and r²SCAN relaxed. r²SCAN found the structures, and the hybrids are single points there. DD-PBE0 has 1/ε∞ of exact exchange, and HISS is a double range-separated hybrid. \"HSE06, relaxed\" is no single point, but has each structure converged again in HSE06. At each charge DFT relaxed starting structures about the site, and for a full shell that stayed there a learned potential proposed more. The lowest form at the site was taken, which needn't be the lowest in the cell. Where hops were searched, it then settled, step by step, into any lower minimum that it reaches with its electrons kept, either over less than 0.2 eV or, if that minimum is no hop away, by a way no higher than its lowest hop. Values are for the settled form unless they say otherwise. Only forms with the H on metal were searched, and a hydroxyl beside trapped electrons may lie lower, as one did by 1.1 eV in r²SCAN in a cell of amorphous SnO₂. Further electrons count as the defect's if a metal within 4.2 Å of the H has a good share of them, so their trap may be a new bond beside it. Some starts at −1 moved metals, an O or the H by 1 to 3 Å to make room for one, and how fast such a form arises is unknown. The learned potential followed up only the first round of those starts, and only where that gave a new or lower form. A formation energy has the Fermi level at the conduction edge, counts O from ½O₂ and H from ½H₂ at rest, and has Kumagai and Oba's correction for a charge's images. A level (q/q′) is the Fermi level at which those charges tie. Levels are counted from the same method's conduction edge in the perfect cell, with its atoms at rest, so a negative one is in the gap and a positive one in the band. A site that has no such form, as one that traps nothing, has no value. A random sample of defects was repeated, across some tens of amorphous oxides of In or Sn with various other cations. From each method's conduction edge, 136 levels lay on average 0.53 eV higher in r²SCAN than in the RPA with G₀W₀'s edge, and 0.38 higher in HSE06 (20 and 14% of G₀W₀'s gap). DD-PBE0's and HISS's differed from the RPA's by 2 and 4% of it (root mean squares), though their gaps are 19 and 23% wider. None of those was a one-electron level, or that of a hydroxyl's own search. Shallow forms may ionise in a larger cell. Nothing that this method gives for defects in this film has been checked against measurements. Against six measured amorphous oxides with Sn or Mg, HSE06's gaps were on average 31% too narrow, and HISS's and DD-PBE0's 12 and 15% off (root mean squares). What follows is of the same method in oxides of In, Ga and Zn alone. We found no measured thermodynamic level or formation energy of this defect in an amorphous film, so those and their trends with composition are unchecked. In crystalline ZnO, r²SCAN makes H on an O site a shallow donor, as is observed. Five of hydrogen's harmonic wavenumbers in crystalline ZnO and In₂O₃ were 5.3% from measured ones in r²SCAN (root mean square, with the stretches' anharmonicity taken out), which just misses our bar of 5%. This defect's two were 8% low and 5% high. HSE06's gap of amorphous InGaZnO₄ is 21% under measured ones, and DD-PBE0's and HISS's are 8 to 9% over."], "members": [{"member": "cell 1, site 154 (In4)", "r²SCAN": 0.9, "HSE06": 0.85, "HISS": 0.58, "HSE06, relaxed": 0.79}, {"member": "cell 2, site 114 (In3Sb)", "note": "Its trapped form is shallow in r²SCAN.", "r²SCAN": 0.98, "HSE06": 0.72, "DD-PBE0": 0.41, "HISS": 0.28, "HSE06, relaxed": 0.67}, {"member": "cell 3, site 106 (In2Sb)", "note": "Its defect led to a lower form of the cell.", "r²SCAN": 1.01, "HSE06": 0.85, "DD-PBE0": 0.55, "HSE06, relaxed": 0.79}, {"member": "cell 4, site 136 (In3Sb)", "note": "Its trapped form is shallow in r²SCAN.", "r²SCAN": 0.95, "HSE06": 0.8, "DD-PBE0": 0.5, "HISS": 0.49, "HSE06, relaxed": 0.73}, {"member": "cell 5, site 125 (In3Sb)", "note": "Its trapped form is shallow in r²SCAN.", "r²SCAN": 1.12, "HSE06": 0.97, "DD-PBE0": 0.67, "HISS": 0.59, "HSE06, relaxed": 0.92}, {"member": "cell 6, site 141 (In2Sb)", "r²SCAN": 0.87, "HSE06": 0.66, "DD-PBE0": 0.35, "HISS": 0.27, "HSE06, relaxed": 0.61}]}, {"quantity": "the level (+1/−1) from the conduction edge once each charge has made the most downhill of its lowest few hops, if any, in eV", "methods_and_checks": ["Plane-wave PAW DFT, in periodic amorphous cells of 52 to 72 metal atoms that a learned potential quenched and r²SCAN relaxed. r²SCAN found the structures, and the hybrids are single points there. DD-PBE0 has 1/ε∞ of exact exchange, and HISS is a double range-separated hybrid. \"HSE06, relaxed\" is no single point, but has each structure converged again in HSE06. At each charge DFT relaxed starting structures about the site, and for a full shell that stayed there a learned potential proposed more. The lowest form at the site was taken, which needn't be the lowest in the cell. Where hops were searched, it then settled, step by step, into any lower minimum that it reaches with its electrons kept, either over less than 0.2 eV or, if that minimum is no hop away, by a way no higher than its lowest hop. Values are for the settled form unless they say otherwise. Only forms with the H on metal were searched, and a hydroxyl beside trapped electrons may lie lower, as one did by 1.1 eV in r²SCAN in a cell of amorphous SnO₂. Further electrons count as the defect's if a metal within 4.2 Å of the H has a good share of them, so their trap may be a new bond beside it. Some starts at −1 moved metals, an O or the H by 1 to 3 Å to make room for one, and how fast such a form arises is unknown. The learned potential followed up only the first round of those starts, and only where that gave a new or lower form. A formation energy has the Fermi level at the conduction edge, counts O from ½O₂ and H from ½H₂ at rest, and has Kumagai and Oba's correction for a charge's images. A level (q/q′) is the Fermi level at which those charges tie. Levels are counted from the same method's conduction edge in the perfect cell, with its atoms at rest, so a negative one is in the gap and a positive one in the band. A site that has no such form, as one that traps nothing, has no value. A random sample of defects was repeated, across some tens of amorphous oxides of In or Sn with various other cations. From each method's conduction edge, 136 levels lay on average 0.53 eV higher in r²SCAN than in the RPA with G₀W₀'s edge, and 0.38 higher in HSE06 (20 and 14% of G₀W₀'s gap). DD-PBE0's and HISS's differed from the RPA's by 2 and 4% of it (root mean squares), though their gaps are 19 and 23% wider. None of those was a one-electron level, or that of a hydroxyl's own search. Shallow forms may ionise in a larger cell. Nothing that this method gives for defects in this film has been checked against measurements. Against six measured amorphous oxides with Sn or Mg, HSE06's gaps were on average 31% too narrow, and HISS's and DD-PBE0's 12 and 15% off (root mean squares). What follows is of the same method in oxides of In, Ga and Zn alone. We found no measured thermodynamic level or formation energy of this defect in an amorphous film, so those and their trends with composition are unchecked. In crystalline ZnO, r²SCAN makes H on an O site a shallow donor, as is observed. Five of hydrogen's harmonic wavenumbers in crystalline ZnO and In₂O₃ were 5.3% from measured ones in r²SCAN (root mean square, with the stretches' anharmonicity taken out), which just misses our bar of 5%. This defect's two were 8% low and 5% high. HSE06's gap of amorphous InGaZnO₄ is 21% under measured ones, and DD-PBE0's and HISS's are 8 to 9% over."], "members": [{"member": "cell 1, site 154 (In4)", "r²SCAN": 0.9, "HSE06": 0.85, "HISS": 0.58, "HSE06, relaxed": 0.79}, {"member": "cell 2, site 114 (In3Sb)", "note": "Its trapped form is shallow in r²SCAN.", "r²SCAN": 1.45, "HSE06": 1.24, "DD-PBE0": 0.94, "HISS": 0.79, "HSE06, relaxed": 1.2}, {"member": "cell 3, site 106 (In2Sb)", "note": "Its defect led to a lower form of the cell.", "r²SCAN": 1.29, "HSE06": 1.19, "DD-PBE0": 0.87, "HISS": 0.8, "HSE06, relaxed": 1.12}, {"member": "cell 4, site 136 (In3Sb)", "note": "Its trapped form is shallow in r²SCAN.", "r²SCAN": 1.29, "HSE06": 1.22, "DD-PBE0": 0.91, "HISS": 0.85, "HSE06, relaxed": 1.17}, {"member": "cell 5, site 125 (In3Sb)", "note": "Its trapped form is shallow in r²SCAN.", "r²SCAN": 1.4, "HSE06": 1.32, "DD-PBE0": 1.01, "HISS": 0.94, "HSE06, relaxed": 1.27}, {"member": "cell 6, site 141 (In2Sb)", "r²SCAN": 1.3, "HSE06": 1.09, "DD-PBE0": 0.78, "HISS": 0.6, "HSE06, relaxed": 1.03}]}, {"quantity": "the formation energy at charge +1, in eV", "methods_and_checks": ["Plane-wave PAW DFT, in periodic amorphous cells of 52 to 72 metal atoms that a learned potential quenched and r²SCAN relaxed. r²SCAN found the structures, and the hybrids are single points there. DD-PBE0 has 1/ε∞ of exact exchange, and HISS is a double range-separated hybrid. \"HSE06, relaxed\" is no single point, but has each structure converged again in HSE06. At each charge DFT relaxed starting structures about the site, and for a full shell that stayed there a learned potential proposed more. The lowest form at the site was taken, which needn't be the lowest in the cell. Where hops were searched, it then settled, step by step, into any lower minimum that it reaches with its electrons kept, either over less than 0.2 eV or, if that minimum is no hop away, by a way no higher than its lowest hop. Values are for the settled form unless they say otherwise. Only forms with the H on metal were searched, and a hydroxyl beside trapped electrons may lie lower, as one did by 1.1 eV in r²SCAN in a cell of amorphous SnO₂. Further electrons count as the defect's if a metal within 4.2 Å of the H has a good share of them, so their trap may be a new bond beside it. Some starts at −1 moved metals, an O or the H by 1 to 3 Å to make room for one, and how fast such a form arises is unknown. The learned potential followed up only the first round of those starts, and only where that gave a new or lower form. A formation energy has the Fermi level at the conduction edge, counts O from ½O₂ and H from ½H₂ at rest, and has Kumagai and Oba's correction for a charge's images. A level (q/q′) is the Fermi level at which those charges tie. Levels are counted from the same method's conduction edge in the perfect cell, with its atoms at rest, so a negative one is in the gap and a positive one in the band. A site that has no such form, as one that traps nothing, has no value. A random sample of defects was repeated, across some tens of amorphous oxides of In or Sn with various other cations. From each method's conduction edge, 136 levels lay on average 0.53 eV higher in r²SCAN than in the RPA with G₀W₀'s edge, and 0.38 higher in HSE06 (20 and 14% of G₀W₀'s gap). DD-PBE0's and HISS's differed from the RPA's by 2 and 4% of it (root mean squares), though their gaps are 19 and 23% wider. None of those was a one-electron level, or that of a hydroxyl's own search. Shallow forms may ionise in a larger cell. Nothing that this method gives for defects in this film has been checked against measurements. Against six measured amorphous oxides with Sn or Mg, HSE06's gaps were on average 31% too narrow, and HISS's and DD-PBE0's 12 and 15% off (root mean squares). What follows is of the same method in oxides of In, Ga and Zn alone. We found no measured thermodynamic level or formation energy of this defect in an amorphous film, so those and their trends with composition are unchecked. In crystalline ZnO, r²SCAN makes H on an O site a shallow donor, as is observed. Five of hydrogen's harmonic wavenumbers in crystalline ZnO and In₂O₃ were 5.3% from measured ones in r²SCAN (root mean square, with the stretches' anharmonicity taken out), which just misses our bar of 5%. This defect's two were 8% low and 5% high. HSE06's gap of amorphous InGaZnO₄ is 21% under measured ones, and DD-PBE0's and HISS's are 8 to 9% over."], "members": [{"member": "cell 1, site 154 (In4)", "r²SCAN": 3.05, "HSE06": 2.99, "DD-PBE0": 3.3, "HISS": 3.65, "HSE06, relaxed": 3.03}, {"member": "cell 2, site 114 (In3Sb)", "r²SCAN": 2.43, "HSE06": 2.55, "DD-PBE0": 2.87, "HISS": 3.39, "HSE06, relaxed": 2.6}, {"member": "cell 3, site 106 (In2Sb)", "note": "Its defect led to a lower form of the cell.", "r²SCAN": 2.52, "HSE06": 2.46, "DD-PBE0": 2.78, "HISS": 3.07, "HSE06, relaxed": 2.53}, {"member": "cell 4, site 136 (In3Sb)", "r²SCAN": 2.53, "HSE06": 2.62, "DD-PBE0": 2.94, "HISS": 3.38, "HSE06, relaxed": 2.74}, {"member": "cell 5, site 125 (In3Sb)", "r²SCAN": 2.23, "HSE06": 2.1, "DD-PBE0": 2.41, "HISS": 2.67, "HSE06, relaxed": 2.15}, {"member": "cell 6, site 141 (In2Sb)", "r²SCAN": 3.01, "HSE06": 3.01, "DD-PBE0": 3.33, "HISS": 3.68, "HSE06, relaxed": 3.06}], "agreement": {"margin": 0.05, "all methods": {"on_each_member's_sign": {"agree": 6, "disagree": 0}, "on_each_pair's_order": {"agree": 11, "disagree": 1, "too_close_to_tell": 3}}, "HSE06 against r²SCAN": {"on_each_member's_sign": {"agree": 6, "disagree": 0}, "on_each_pair's_order": {"agree": 12, "disagree": 1, "too_close_to_tell": 2}, "mean_difference": -0.00667, "mean_absolute_difference_as_percent_of_the_mean_size": 2.9, "mean_absolute_difference_in_changes_between_members_as_percent_of_their_mean_size": 30.1}, "DD-PBE0 against r²SCAN": {"on_each_member's_sign": {"agree": 6, "disagree": 0}, "on_each_pair's_order": {"agree": 12, "disagree": 1, "too_close_to_tell": 2}, "mean_difference": 0.31, "mean_absolute_difference_as_percent_of_the_mean_size": 11.8, "mean_absolute_difference_in_changes_between_members_as_percent_of_their_mean_size": 31.5}, "HISS against r²SCAN": {"on_each_member's_sign": {"agree": 6, "disagree": 0}, "on_each_pair's_order": {"agree": 11, "disagree": 1, "too_close_to_tell": 3}, "mean_difference": 0.678, "mean_absolute_difference_as_percent_of_the_mean_size": 25.8, "mean_absolute_difference_in_changes_between_members_as_percent_of_their_mean_size": 61.0}, "HSE06, relaxed against r²SCAN": {"on_each_member's_sign": {"agree": 6, "disagree": 0}, "on_each_pair's_order": {"agree": 12, "disagree": 1, "too_close_to_tell": 2}, "mean_difference": 0.0567, "mean_absolute_difference_as_percent_of_the_mean_size": 3.4, "mean_absolute_difference_in_changes_between_members_as_percent_of_their_mean_size": 35.2}}}, {"quantity": "the formation energy at charge −1, in eV", "methods_and_checks": ["Plane-wave PAW DFT, in periodic amorphous cells of 52 to 72 metal atoms that a learned potential quenched and r²SCAN relaxed. r²SCAN found the structures, and the hybrids are single points there. DD-PBE0 has 1/ε∞ of exact exchange, and HISS is a double range-separated hybrid. \"HSE06, relaxed\" is no single point, but has each structure converged again in HSE06. At each charge DFT relaxed starting structures about the site, and for a full shell that stayed there a learned potential proposed more. The lowest form at the site was taken, which needn't be the lowest in the cell. Where hops were searched, it then settled, step by step, into any lower minimum that it reaches with its electrons kept, either over less than 0.2 eV or, if that minimum is no hop away, by a way no higher than its lowest hop. Values are for the settled form unless they say otherwise. Only forms with the H on metal were searched, and a hydroxyl beside trapped electrons may lie lower, as one did by 1.1 eV in r²SCAN in a cell of amorphous SnO₂. Further electrons count as the defect's if a metal within 4.2 Å of the H has a good share of them, so their trap may be a new bond beside it. Some starts at −1 moved metals, an O or the H by 1 to 3 Å to make room for one, and how fast such a form arises is unknown. The learned potential followed up only the first round of those starts, and only where that gave a new or lower form. A formation energy has the Fermi level at the conduction edge, counts O from ½O₂ and H from ½H₂ at rest, and has Kumagai and Oba's correction for a charge's images. A level (q/q′) is the Fermi level at which those charges tie. Levels are counted from the same method's conduction edge in the perfect cell, with its atoms at rest, so a negative one is in the gap and a positive one in the band. A site that has no such form, as one that traps nothing, has no value. A random sample of defects was repeated, across some tens of amorphous oxides of In or Sn with various other cations. From each method's conduction edge, 136 levels lay on average 0.53 eV higher in r²SCAN than in the RPA with G₀W₀'s edge, and 0.38 higher in HSE06 (20 and 14% of G₀W₀'s gap). DD-PBE0's and HISS's differed from the RPA's by 2 and 4% of it (root mean squares), though their gaps are 19 and 23% wider. None of those was a one-electron level, or that of a hydroxyl's own search. Shallow forms may ionise in a larger cell. Nothing that this method gives for defects in this film has been checked against measurements. Against six measured amorphous oxides with Sn or Mg, HSE06's gaps were on average 31% too narrow, and HISS's and DD-PBE0's 12 and 15% off (root mean squares). What follows is of the same method in oxides of In, Ga and Zn alone. We found no measured thermodynamic level or formation energy of this defect in an amorphous film, so those and their trends with composition are unchecked. In crystalline ZnO, r²SCAN makes H on an O site a shallow donor, as is observed. Five of hydrogen's harmonic wavenumbers in crystalline ZnO and In₂O₃ were 5.3% from measured ones in r²SCAN (root mean square, with the stretches' anharmonicity taken out), which just misses our bar of 5%. This defect's two were 8% low and 5% high. HSE06's gap of amorphous InGaZnO₄ is 21% under measured ones, and DD-PBE0's and HISS's are 8 to 9% over."], "members": [{"member": "cell 1, site 154 (In4)", "r²SCAN": 4.84, "HSE06": 4.68, "DD-PBE0": 4.37, "HISS": 4.81, "HSE06, relaxed": 4.6}, {"member": "cell 2, site 114 (In3Sb)", "note": "Its trapped form is shallow in r²SCAN.", "r²SCAN": 4.38, "HSE06": 3.99, "DD-PBE0": 3.69, "HISS": 3.96, "HSE06, relaxed": 3.94}, {"member": "cell 3, site 106 (In2Sb)", "note": "Its defect led to a lower form of the cell.", "r²SCAN": 4.53, "HSE06": 4.17, "DD-PBE0": 3.87, "HISS": 4.12, "HSE06, relaxed": 4.12}, {"member": "cell 4, site 136 (In3Sb)", "note": "Its trapped form is shallow in r²SCAN.", "r²SCAN": 4.42, "HSE06": 4.22, "DD-PBE0": 3.94, "HISS": 4.36, "HSE06, relaxed": 4.19}, {"member": "cell 5, site 125 (In3Sb)", "note": "Its trapped form is shallow in r²SCAN.", "r²SCAN": 4.47, "HSE06": 4.04, "DD-PBE0": 3.74, "HISS": 3.85, "HSE06, relaxed": 4.0}, {"member": "cell 6, site 141 (In2Sb)", "r²SCAN": 4.75, "HSE06": 4.32, "DD-PBE0": 4.02, "HISS": 4.22, "HSE06, relaxed": 4.27}], "agreement": {"margin": 0.05, "all methods": {"on_each_member's_sign": {"agree": 6, "disagree": 0}, "on_each_pair's_order": {"agree": 10, "disagree": 3, "too_close_to_tell": 2}}, "HSE06 against r²SCAN": {"on_each_member's_sign": {"agree": 6, "disagree": 0}, "on_each_pair's_order": {"agree": 11, "disagree": 0, "too_close_to_tell": 4}, "mean_difference": -0.328, "mean_absolute_difference_as_percent_of_the_mean_size": 7.2, "mean_absolute_difference_in_changes_between_members_as_percent_of_their_mean_size": 61.8}, "DD-PBE0 against r²SCAN": {"on_each_member's_sign": {"agree": 6, "disagree": 0}, "on_each_pair's_order": {"agree": 11, "disagree": 1, "too_close_to_tell": 3}, "mean_difference": -0.627, "mean_absolute_difference_as_percent_of_the_mean_size": 13.7, "mean_absolute_difference_in_changes_between_members_as_percent_of_their_mean_size": 62.1}, "HISS against r²SCAN": {"on_each_member's_sign": {"agree": 6, "disagree": 0}, "on_each_pair's_order": {"agree": 10, "disagree": 3, "too_close_to_tell": 2}, "mean_difference": -0.345, "mean_absolute_difference_as_percent_of_the_mean_size": 7.6, "mean_absolute_difference_in_changes_between_members_as_percent_of_their_mean_size": 130.4}, "HSE06, relaxed against r²SCAN": {"on_each_member's_sign": {"agree": 6, "disagree": 0}, "on_each_pair's_order": {"agree": 12, "disagree": 1, "too_close_to_tell": 2}, "mean_difference": -0.378, "mean_absolute_difference_as_percent_of_the_mean_size": 8.3, "mean_absolute_difference_in_changes_between_members_as_percent_of_their_mean_size": 58.8}}}, {"quantity": "the barrier of the lowest hop found at charge +1 (from H on metal to a hydroxyl), in eV", "methods_and_checks": ["Plane-wave PAW DFT, in periodic amorphous cells of 52 to 72 metal atoms that a learned potential quenched and r²SCAN relaxed. r²SCAN found the structures, and the hybrids are single points there. DD-PBE0 has 1/ε∞ of exact exchange, and HISS is a double range-separated hybrid. \"HSE06, relaxed\" is no single point, but has each structure converged again in HSE06. At each charge DFT relaxed starting structures about the site, and for a full shell that stayed there a learned potential proposed more. The lowest form at the site was taken, which needn't be the lowest in the cell. Where hops were searched, it then settled, step by step, into any lower minimum that it reaches with its electrons kept, either over less than 0.2 eV or, if that minimum is no hop away, by a way no higher than its lowest hop. Values are for the settled form unless they say otherwise. Only forms with the H on metal were searched, and a hydroxyl beside trapped electrons may lie lower, as one did by 1.1 eV in r²SCAN in a cell of amorphous SnO₂. Further electrons count as the defect's if a metal within 4.2 Å of the H has a good share of them, so their trap may be a new bond beside it. Some starts at −1 moved metals, an O or the H by 1 to 3 Å to make room for one, and how fast such a form arises is unknown. The learned potential followed up only the first round of those starts, and only where that gave a new or lower form. A hop moves an O or H by over 1.5 Å to another site, or changes what an H is bonded to. It keeps any trapped electrons at every minimum and saddle on its way, and in r²SCAN has a barrier back of at least 0.15 eV. Its barrier is r²SCAN's highest saddle over the start, with no zero-point energy or correction for images. Where it has several, those within 0.1 eV of that one were tested too, and some lower ones, as where its prefactor is large. Its rate adds the waiting time over any of them that lengthens the wait by a quarter or more in some method. An untested one may still be the slowest. A rate is along that one way, and counts no time in any minimum but the start. A hop's end may fall further. A single hop may be undone, so these aren't the activation energies of diffusion. A hop is a site's lowest of its sort in r²SCAN, even where the defect would sooner ionise. A site has no value where none of that sort was converged, and may have none where its search suggests a lower one, so those that have one needn't be typical. Nor has it one in a method in which the hop is shallow, with a filled level at its start or a counted saddle over the conduction edge or within 0.3 eV of it. A random sample of defects was repeated, across some tens of amorphous oxides of In or Sn with various other cations. Against the RPA at the same structures, 227 barriers differed by 14% of their mean in r²SCAN, 8% in HSE06, 7% in DD-PBE0 and 18% in HISS (root mean squares). On average r²SCAN's were 7% lower, and HISS's 7% higher. The following tests are of the same methods in amorphous In–Ga–Zn oxides, and not in this film. Converged again in cells eight times as large, in r²SCAN at the lower cutoff, 61 barriers moved by 0.10 eV (root mean square; 12% of their mean), and most where the defect rearranges the film widely. Nine more had saddles whose filled level lay over r²SCAN's conduction edge or within 0.3 eV of it, and at least four of those ionised. Even with their electrons kept at the defect, the nine fell by 25% on average (17% in HSE06 at those structures), and two by over 75%. Nothing that this method gives for defects in this film has been checked against measurements. Against six measured amorphous oxides with Sn or Mg, HSE06's gaps were on average 31% too narrow, and HISS's and DD-PBE0's 12 and 15% off (root mean squares). What follows is of the same method in oxides of In, Ga and Zn alone. We found no measured barrier or rate that is known to be this defect's, so these values are unchecked. Models of films' anneals and transistors' drift that were built on like calculations have missed their tests against measurements."], "members": [{"member": "cell 1, site 154 (In4)", "note": "In r²SCAN it would probably ionise first.", "r²SCAN": 1.82, "HSE06": 1.91, "DD-PBE0": 1.93, "HISS": 2.14, "HSE06, relaxed": 1.89}, {"member": "cell 2, site 114 (In3Sb)", "note": "In r²SCAN it would probably ionise first.", "r²SCAN": 0.68, "HSE06": 0.62, "DD-PBE0": 0.63, "HISS": 0.69, "HSE06, relaxed": 0.61}, {"member": "cell 3, site 106 (In2Sb)", "note": "Its defect led to a lower form of the cell.", "r²SCAN": 0.49, "DD-PBE0": 0.54, "HISS": 0.74, "HSE06, relaxed": 0.54}, {"member": "cell 4, site 136 (In3Sb)", "r²SCAN": 0.56, "HSE06": 0.63, "DD-PBE0": 0.64, "HISS": 0.87, "HSE06, relaxed": 0.62}, {"member": "cell 5, site 125 (In3Sb)", "r²SCAN": 0.5, "DD-PBE0": 0.47}, {"member": "cell 6, site 141 (In2Sb)", "r²SCAN": 1.14, "HSE06": 1.29, "DD-PBE0": 1.3, "HISS": 1.62, "HSE06, relaxed": 1.28}]}, {"quantity": "the energy of filling the same site's vacancy from H₂, from charge 0 to +1, for each H and with electrons at the conduction edge, in eV", "methods_and_checks": ["Plane-wave PAW DFT, in periodic amorphous cells of 52 to 72 metal atoms that a learned potential quenched and r²SCAN relaxed. r²SCAN found the structures, and the hybrids are single points there. DD-PBE0 has 1/ε∞ of exact exchange, and HISS is a double range-separated hybrid. \"HSE06, relaxed\" is no single point, but has each structure converged again in HSE06. At each charge DFT relaxed starting structures about the site, and for a full shell that stayed there a learned potential proposed more. The lowest form at the site was taken, which needn't be the lowest in the cell. Where hops were searched, it then settled, step by step, into any lower minimum that it reaches with its electrons kept, either over less than 0.2 eV or, if that minimum is no hop away, by a way no higher than its lowest hop. Values are for the settled form unless they say otherwise. Only forms with the H on metal were searched, and a hydroxyl beside trapped electrons may lie lower, as one did by 1.1 eV in r²SCAN in a cell of amorphous SnO₂. Further electrons count as the defect's if a metal within 4.2 Å of the H has a good share of them, so their trap may be a new bond beside it. Some starts at −1 moved metals, an O or the H by 1 to 3 Å to make room for one, and how fast such a form arises is unknown. The learned potential followed up only the first round of those starts, and only where that gave a new or lower form. A formation energy has the Fermi level at the conduction edge, counts O from ½O₂ and H from ½H₂ at rest, and has Kumagai and Oba's correction for a charge's images. A level (q/q′) is the Fermi level at which those charges tie. Levels are counted from the same method's conduction edge in the perfect cell, with its atoms at rest, so a negative one is in the gap and a positive one in the band. A site that has no such form, as one that traps nothing, has no value. A random sample of defects was repeated, across some tens of amorphous oxides of In or Sn with various other cations. From each method's conduction edge, 136 levels lay on average 0.53 eV higher in r²SCAN than in the RPA with G₀W₀'s edge, and 0.38 higher in HSE06 (20 and 14% of G₀W₀'s gap). DD-PBE0's and HISS's differed from the RPA's by 2 and 4% of it (root mean squares), though their gaps are 19 and 23% wider. None of those was a one-electron level, or that of a hydroxyl's own search. Shallow forms may ionise in a larger cell. Nothing that this method gives for defects in this film has been checked against measurements. Against six measured amorphous oxides with Sn or Mg, HSE06's gaps were on average 31% too narrow, and HISS's and DD-PBE0's 12 and 15% off (root mean squares). What follows is of the same method in oxides of In, Ga and Zn alone. We found no measured thermodynamic level or formation energy of this defect in an amorphous film, so those and their trends with composition are unchecked. In crystalline ZnO, r²SCAN makes H on an O site a shallow donor, as is observed. Five of hydrogen's harmonic wavenumbers in crystalline ZnO and In₂O₃ were 5.3% from measured ones in r²SCAN (root mean square, with the stretches' anharmonicity taken out), which just misses our bar of 5%. This defect's two were 8% low and 5% high. HSE06's gap of amorphous InGaZnO₄ is 21% under measured ones, and DD-PBE0's and HISS's are 8 to 9% over."], "members": [{"member": "cell 2, site 114 (In3Sb)", "r²SCAN": -0.28, "HSE06": 0.02, "DD-PBE0": 0.32, "HISS": 0.41, "HSE06, relaxed": 0.08}, {"member": "cell 4, site 136 (In3Sb)", "note": "The bare vacancy is shallow in r²SCAN.", "r²SCAN": -0.48, "HSE06": -0.31, "DD-PBE0": -0.03, "HISS": -0.12, "HSE06, relaxed": -0.19}, {"member": "cell 5, site 125 (In3Sb)", "note": "The bare vacancy is shallow in r²SCAN.", "r²SCAN": -0.78, "HSE06": -0.8, "DD-PBE0": -0.51, "HISS": -0.75}, {"member": "cell 6, site 141 (In2Sb)", "r²SCAN": -0.38, "HSE06": -0.24, "DD-PBE0": 0.07, "HISS": -0.04, "HSE06, relaxed": -0.15}], "agreement": {"margin": 0.05, "all methods": {"on_each_member's_sign": {"agree": 1, "disagree": 2, "too_close_to_tell": 1}, "on_each_pair's_order": {"agree": 5, "disagree": 0, "too_close_to_tell": 1}}, "HSE06 against r²SCAN": {"on_each_member's_sign": {"agree": 3, "disagree": 0, "too_close_to_tell": 1}, "on_each_pair's_order": {"agree": 6, "disagree": 0}, "mean_difference": 0.148, "mean_absolute_difference_as_percent_of_the_mean_size": 32.8, "mean_absolute_difference_in_changes_between_members_as_percent_of_their_mean_size": 61.9}, "DD-PBE0 against r²SCAN": {"on_each_member's_sign": {"agree": 1, "disagree": 2, "too_close_to_tell": 1}, "on_each_pair's_order": {"agree": 6, "disagree": 0}, "mean_difference": 0.443, "mean_absolute_difference_as_percent_of_the_mean_size": 92.2, "mean_absolute_difference_in_changes_between_members_as_percent_of_their_mean_size": 61.9}, "HISS against r²SCAN": {"on_each_member's_sign": {"agree": 2, "disagree": 1, "too_close_to_tell": 1}, "on_each_pair's_order": {"agree": 6, "disagree": 0}, "mean_difference": 0.355, "mean_absolute_difference_as_percent_of_the_mean_size": 74.0, "mean_absolute_difference_in_changes_between_members_as_percent_of_their_mean_size": 125.0}, "HSE06, relaxed against r²SCAN": {"on_each_member's_sign": {"agree": 2, "disagree": 1}, "on_each_pair's_order": {"agree": 2, "disagree": 0, "too_close_to_tell": 1}, "mean_difference": 0.293, "mean_absolute_difference_as_percent_of_the_mean_size": 77.2, "mean_absolute_difference_in_changes_between_members_as_percent_of_their_mean_size": 65.0}}}, {"quantity": "the energy of filling the same site's vacancy from H₂, from charge +2 to +1, for each H and with electrons at the conduction edge, in eV", "methods_and_checks": ["Plane-wave PAW DFT, in periodic amorphous cells of 52 to 72 metal atoms that a learned potential quenched and r²SCAN relaxed. r²SCAN found the structures, and the hybrids are single points there. DD-PBE0 has 1/ε∞ of exact exchange, and HISS is a double range-separated hybrid. \"HSE06, relaxed\" is no single point, but has each structure converged again in HSE06. At each charge DFT relaxed starting structures about the site, and for a full shell that stayed there a learned potential proposed more. The lowest form at the site was taken, which needn't be the lowest in the cell. Where hops were searched, it then settled, step by step, into any lower minimum that it reaches with its electrons kept, either over less than 0.2 eV or, if that minimum is no hop away, by a way no higher than its lowest hop. Values are for the settled form unless they say otherwise. Only forms with the H on metal were searched, and a hydroxyl beside trapped electrons may lie lower, as one did by 1.1 eV in r²SCAN in a cell of amorphous SnO₂. Further electrons count as the defect's if a metal within 4.2 Å of the H has a good share of them, so their trap may be a new bond beside it. Some starts at −1 moved metals, an O or the H by 1 to 3 Å to make room for one, and how fast such a form arises is unknown. The learned potential followed up only the first round of those starts, and only where that gave a new or lower form. A formation energy has the Fermi level at the conduction edge, counts O from ½O₂ and H from ½H₂ at rest, and has Kumagai and Oba's correction for a charge's images. A level (q/q′) is the Fermi level at which those charges tie. Levels are counted from the same method's conduction edge in the perfect cell, with its atoms at rest, so a negative one is in the gap and a positive one in the band. A site that has no such form, as one that traps nothing, has no value. A random sample of defects was repeated, across some tens of amorphous oxides of In or Sn with various other cations. From each method's conduction edge, 136 levels lay on average 0.53 eV higher in r²SCAN than in the RPA with G₀W₀'s edge, and 0.38 higher in HSE06 (20 and 14% of G₀W₀'s gap). DD-PBE0's and HISS's differed from the RPA's by 2 and 4% of it (root mean squares), though their gaps are 19 and 23% wider. None of those was a one-electron level, or that of a hydroxyl's own search. Shallow forms may ionise in a larger cell. Nothing that this method gives for defects in this film has been checked against measurements. Against six measured amorphous oxides with Sn or Mg, HSE06's gaps were on average 31% too narrow, and HISS's and DD-PBE0's 12 and 15% off (root mean squares). What follows is of the same method in oxides of In, Ga and Zn alone. We found no measured thermodynamic level or formation energy of this defect in an amorphous film, so those and their trends with composition are unchecked. In crystalline ZnO, r²SCAN makes H on an O site a shallow donor, as is observed. Five of hydrogen's harmonic wavenumbers in crystalline ZnO and In₂O₃ were 5.3% from measured ones in r²SCAN (root mean square, with the stretches' anharmonicity taken out), which just misses our bar of 5%. This defect's two were 8% low and 5% high. HSE06's gap of amorphous InGaZnO₄ is 21% under measured ones, and DD-PBE0's and HISS's are 8 to 9% over."], "members": [{"member": "cell 2, site 114 (In3Sb)", "r²SCAN": 0.68, "HSE06": 0.51, "DD-PBE0": 0.21, "HISS": 0.0, "HSE06, relaxed": 0.45}, {"member": "cell 4, site 136 (In3Sb)", "r²SCAN": 1.1, "HSE06": 1.05, "DD-PBE0": 0.73, "HISS": 0.55, "HSE06, relaxed": 1.01}, {"member": "cell 5, site 125 (In3Sb)", "r²SCAN": 0.52, "HSE06": 0.16, "DD-PBE0": -0.16, "HISS": -0.64}, {"member": "cell 6, site 141 (In2Sb)", "r²SCAN": -0.27, "HSE06": -0.49, "DD-PBE0": -0.8, "HISS": -1.13, "HSE06, relaxed": -0.52}], "agreement": {"margin": 0.05, "all methods": {"on_each_member's_sign": {"agree": 2, "disagree": 1, "too_close_to_tell": 1}, "on_each_pair's_order": {"agree": 6, "disagree": 0}}, "HSE06 against r²SCAN": {"on_each_member's_sign": {"agree": 4, "disagree": 0}, "on_each_pair's_order": {"agree": 6, "disagree": 0}, "mean_difference": -0.2, "mean_absolute_difference_as_percent_of_the_mean_size": 31.1, "mean_absolute_difference_in_changes_between_members_as_percent_of_their_mean_size": 23.0}, "DD-PBE0 against r²SCAN": {"on_each_member's_sign": {"agree": 3, "disagree": 1}, "on_each_pair's_order": {"agree": 6, "disagree": 0}, "mean_difference": -0.513, "mean_absolute_difference_as_percent_of_the_mean_size": 79.8, "mean_absolute_difference_in_changes_between_members_as_percent_of_their_mean_size": 23.2}, "HISS against r²SCAN": {"on_each_member's_sign": {"agree": 2, "disagree": 1, "too_close_to_tell": 1}, "on_each_pair's_order": {"agree": 6, "disagree": 0}, "mean_difference": -0.812, "mean_absolute_difference_as_percent_of_the_mean_size": 126.5, "mean_absolute_difference_in_changes_between_members_as_percent_of_their_mean_size": 47.1}, "HSE06, relaxed against r²SCAN": {"on_each_member's_sign": {"agree": 3, "disagree": 0}, "on_each_pair's_order": {"agree": 3, "disagree": 0}, "mean_difference": -0.19, "mean_absolute_difference_as_percent_of_the_mean_size": 27.8, "mean_absolute_difference_in_changes_between_members_as_percent_of_their_mean_size": 11.7}}}, {"quantity": "the barrier of the lowest hop found at charge +1 (H moves among the metals), in eV", "methods_and_checks": ["Plane-wave PAW DFT, in periodic amorphous cells of 52 to 72 metal atoms that a learned potential quenched and r²SCAN relaxed. r²SCAN found the structures, and the hybrids are single points there. DD-PBE0 has 1/ε∞ of exact exchange, and HISS is a double range-separated hybrid. \"HSE06, relaxed\" is no single point, but has each structure converged again in HSE06. At each charge DFT relaxed starting structures about the site, and for a full shell that stayed there a learned potential proposed more. The lowest form at the site was taken, which needn't be the lowest in the cell. Where hops were searched, it then settled, step by step, into any lower minimum that it reaches with its electrons kept, either over less than 0.2 eV or, if that minimum is no hop away, by a way no higher than its lowest hop. Values are for the settled form unless they say otherwise. Only forms with the H on metal were searched, and a hydroxyl beside trapped electrons may lie lower, as one did by 1.1 eV in r²SCAN in a cell of amorphous SnO₂. Further electrons count as the defect's if a metal within 4.2 Å of the H has a good share of them, so their trap may be a new bond beside it. Some starts at −1 moved metals, an O or the H by 1 to 3 Å to make room for one, and how fast such a form arises is unknown. The learned potential followed up only the first round of those starts, and only where that gave a new or lower form. A hop moves an O or H by over 1.5 Å to another site, or changes what an H is bonded to. It keeps any trapped electrons at every minimum and saddle on its way, and in r²SCAN has a barrier back of at least 0.15 eV. Its barrier is r²SCAN's highest saddle over the start, with no zero-point energy or correction for images. Where it has several, those within 0.1 eV of that one were tested too, and some lower ones, as where its prefactor is large. Its rate adds the waiting time over any of them that lengthens the wait by a quarter or more in some method. An untested one may still be the slowest. A rate is along that one way, and counts no time in any minimum but the start. A hop's end may fall further. A single hop may be undone, so these aren't the activation energies of diffusion. A hop is a site's lowest of its sort in r²SCAN, even where the defect would sooner ionise. A site has no value where none of that sort was converged, and may have none where its search suggests a lower one, so those that have one needn't be typical. Nor has it one in a method in which the hop is shallow, with a filled level at its start or a counted saddle over the conduction edge or within 0.3 eV of it. A random sample of defects was repeated, across some tens of amorphous oxides of In or Sn with various other cations. Against the RPA at the same structures, 227 barriers differed by 14% of their mean in r²SCAN, 8% in HSE06, 7% in DD-PBE0 and 18% in HISS (root mean squares). On average r²SCAN's were 7% lower, and HISS's 7% higher. The following tests are of the same methods in amorphous In–Ga–Zn oxides, and not in this film. Converged again in cells eight times as large, in r²SCAN at the lower cutoff, 61 barriers moved by 0.10 eV (root mean square; 12% of their mean), and most where the defect rearranges the film widely. Nine more had saddles whose filled level lay over r²SCAN's conduction edge or within 0.3 eV of it, and at least four of those ionised. Even with their electrons kept at the defect, the nine fell by 25% on average (17% in HSE06 at those structures), and two by over 75%. Nothing that this method gives for defects in this film has been checked against measurements. Against six measured amorphous oxides with Sn or Mg, HSE06's gaps were on average 31% too narrow, and HISS's and DD-PBE0's 12 and 15% off (root mean squares). What follows is of the same method in oxides of In, Ga and Zn alone. We found no measured barrier or rate that is known to be this defect's, so these values are unchecked. Models of films' anneals and transistors' drift that were built on like calculations have missed their tests against measurements."], "members": [{"member": "cell 2, site 114 (In3Sb)", "note": "In r²SCAN it would probably ionise first.", "r²SCAN": 1.53, "HSE06": 1.49, "DD-PBE0": 1.49, "HISS": 1.57, "HSE06, relaxed": 1.47}, {"member": "cell 3, site 106 (In2Sb)", "note": "Its defect led to a lower form of the cell.", "r²SCAN": 0.94, "HSE06": 0.99, "DD-PBE0": 0.98, "HISS": 1.16, "HSE06, relaxed": 0.98}, {"member": "cell 4, site 136 (In3Sb)", "r²SCAN": 2.11, "HSE06": 2.06, "DD-PBE0": 2.07, "HISS": 2.2, "HSE06, relaxed": 2.01}, {"member": "cell 6, site 141 (In2Sb)", "r²SCAN": 2.41, "HSE06": 2.45, "DD-PBE0": 2.46, "HISS": 2.67, "HSE06, relaxed": 2.37}], "agreement": {"margin": 0.05, "all methods": {"on_each_member's_sign": {"agree": 4, "disagree": 0}, "on_each_pair's_order": {"agree": 6, "disagree": 0}}, "HSE06 against r²SCAN": {"on_each_member's_sign": {"agree": 4, "disagree": 0}, "on_each_pair's_order": {"agree": 6, "disagree": 0}, "mean_difference": 0.0, "mean_absolute_difference_as_percent_of_the_mean_size": 2.6, "mean_absolute_difference_in_changes_between_members_as_percent_of_their_mean_size": 7.6}, "DD-PBE0 against r²SCAN": {"on_each_member's_sign": {"agree": 4, "disagree": 0}, "on_each_pair's_order": {"agree": 6, "disagree": 0}, "mean_difference": 0.0025, "mean_absolute_difference_as_percent_of_the_mean_size": 2.4, "mean_absolute_difference_in_changes_between_members_as_percent_of_their_mean_size": 7.0}, "HISS against r²SCAN": {"on_each_member's_sign": {"agree": 4, "disagree": 0}, "on_each_pair's_order": {"agree": 6, "disagree": 0}, "mean_difference": 0.153, "mean_absolute_difference_as_percent_of_the_mean_size": 8.7, "mean_absolute_difference_in_changes_between_members_as_percent_of_their_mean_size": 15.8}, "HSE06, relaxed against r²SCAN": {"on_each_member's_sign": {"agree": 4, "disagree": 0}, "on_each_pair's_order": {"agree": 6, "disagree": 0}, "mean_difference": -0.04, "mean_absolute_difference_as_percent_of_the_mean_size": 3.4, "mean_absolute_difference_in_changes_between_members_as_percent_of_their_mean_size": 8.8}}}]}